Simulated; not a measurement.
{"defect": "a vacancy of O", "passivant": "Mg in place of Hf beside it", "place": "0.2 Å into the monoclinic HfO₂ from interface 1, monoclinic HfO₂(001) under amorphous SiO₂", "stack": "monoclinic HfO₂(001) on amorphous SiO₂", "series": ["the passivants of one O vacancy (at O227, a vacancy of O) in a stack of monoclinic HfO₂(001) on amorphous SiO₂, by the passivant"], "model": "The clean cell has 267 atoms and is 11.5 × 11.6 Å in the plane. It repeats 13 Å of monoclinic HfO₂ and 14 Å of amorphous SiO₂, with no vacuum. The periodic stack has 13 Å of monoclinic HfO₂(001), at its own lattice, and 14 Å of amorphous SiO₂, with two abrupt interfaces and no hydrogen. The glass was melted and quenched between the crystal's faces, with springs to keep the crystal whole, on the learned potential NEP89, and then annealed on the learned potential PET-MAD, while a restraint kept the layers from polarising along the normal. This one was chosen from 8 that r²SCAN relaxed, by their energies, gaps, built-in fields and odd coordinations. r²SCAN aged it by keeping whichever of 377 local disturbances lowered it, and relaxed its atoms and its period. It is one model of many possible local structures.", "method": "Plane-wave PAW DFT in our DFT code, with waves that fade out about a cutoff of 510 eV and end at 561, the one k-point (¼, ¼, ¼) and 0.01 eV of Gaussian smearing. The meta-GGA r²SCAN and the screened hybrid HSE06 each relaxed all the atoms, at a fixed lattice. The learned potential PET-MAD, which knows no charge, relaxed 44 starts of the bare defect and 132 with the passivant, and proposed their forms. Rough neutral single points, and then the relaxed states' orbitals, suggested which charges could be stable with the Fermi level between about -0.5 and 6.9 eV on HSE06's scale below. No charge past ±4 was tried, nor past ±2 in a cell that differs from the clean one only by an O atom or an added H. r²SCAN relaxed the likeliest forms, and any that were built by rule, with the charge +2, +1, 0, −1 or −2 when bare and +4, +3, +2, +1, 0, −1, −2, −3 or −4 with the passivant. In each charge that the bare defect or the passivated one held, it also relaxed any new form among the lowest two that another learned potential found from those forms and 32 or more distortions. For the bare and the passivated defect that search had two rounds, whose starts and forms are counted together, repeats included. The second had more and other distortions, and handed up to twice as many forms to r²SCAN. HSE06 relaxed the lowest of them, and further starts. Each charge's lowest state was then solved again with a free spin and a search for lower electronic states. A charge counts only if it stays at the defect, and its periodic images are removed by this study's own solution of Komsa and Pasquarello's model for layered dielectrics. The single points are only of the charges that HSE06 holds. So small a cell can't show a shallow level. A layer's band edges are calculated apart, in the same functional on a k-mesh, and lined up by the potential at its inner atoms. They are the bulk material's, and lack a thin layer's confinement, though a monolayer's are those of the lone sheet. A crystal's have r²SCAN's shift from spin–orbit coupling, which nothing else has, and a glass's lie in the tails of its bands. No energy has vibrations or temperature.", "known_errors": "Against 10 measured activation energies of H₂'s reaction with dangling bonds and of the H's loss, with zero-point terms, HSE06 was 0.35 eV off on average (16% of their size). That missed our marks, but beat predicting no change between like cases. The others' mean misses were: HISS 0.36 eV (17%), r²SCAN 0.39 eV (18%). At the Si and Ge of a channel, its barriers counted from H₂ in the gas were on average 0.33 eV too low (21%), and its energies to free an H atom 0.48 eV too high (18%). Some of the measured barriers count from H₂ dissolved in the oxide, which could move that first error by 0.1 eV (6%) either way. Those are all in Si, SiGe, SiC or SiO₂, and no other material's, passivant's or step's energy was checked. r²SCAN's anharmonic X–H stretches were on average 2.6% from 12 measured ones, some of them on free surfaces. That failed our check, as it did no better between like cases than predicting no change. Against 10 measured levels of dangling bonds at Si and SiC under SiO₂, HSE06 was 0.58 eV off on average (28% of the gap). That failed our check, as it did no better between like cases than predicting no change. On Si its +1/0 levels were on average 0.31 eV too low (28%), and its 0/−1 levels 0.13 eV too high (12%). On SiC those of a C adatom over a second-layer C, which may not be the measured centre, were 2.01 eV too high (62%). Against 46 measured levels of main-group defects in bulk crystals, placed in the middle of such stacks' channels, HSE06 gave a value for 43, and was 0.13 eV off on average (7% of the gap). That missed our marks, but beat predicting no change between like cases. Against 24 measured levels of transition metals placed likewise, HSE06 was 0.18 eV off on average (13% of the gap). That passed our check. Against 9 measured levels in insulators, which are less surely assigned, HSE06 gave a value for 7, and was 0.54 eV off on average (8% of the insulator's calculated gap), mostly too low. That missed our marks, but beat predicting no change between like cases. Against 36 measured valence offsets at insulators, HSE06 was 0.73 eV off on average (36% of their size), mostly too low. That missed our marks, but beat predicting no change between like cases. HSE06's isotropic hyperfine couplings were a median of 22% from 9 measured ones. That missed our marks, but beat predicting no change between like cases. This stack's HSE06 barrier for holes from monoclinic HfO₂ into amorphous SiO₂, as a mean over its interfaces, is 0.44 eV (43%) under the median of 2 laboratories' measurements. A 4×4 k-mesh moved r²SCAN's formation energies of seven defects by up to 0.03 eV (about 1%) in a stack on Si that is 12 Å wide, and a Si vacancy's by 0.18 eV (about 5%) in one of 11 Å. The search for forms had one round unless the method says two, and it can miss a lower one, above all in a glass. After one round, a harder search put some charge over 0.1 eV lower in r²SCAN in 18 of 70 random defects, by 0.55 eV on average (19% of those formation energies) and up to 1.3. After two, a third round did so in 8 of 50 others, by 0.47 eV on average (23% of those formation energies) and up to 1.0. A state with fewer than two unpaired electrons had our DFT code's light search for lower electronic states, and its standard one lowered none of 180 such states. In 139 defects, VASP's r²SCAN levels on the same structures differed by 0.02 eV on average (0.8% of the first layer's HSE06 gap). In 73 cases drawn at random, a wider search from another seed found a passivated form over 0.1 eV lower in r²SCAN for 21, by up to 3.44 eV (74% of its binding energy). In 69 cases, VASP's r²SCAN binding energy on the same structures differed by 0.03 eV on average (0.5%).", "notes": ["Where a charge has rebonded, that goes into its binding and reaction energies too.", "Bare: In r²SCAN the search found a lower electronic state for charge −2, whose energy is given without a relaxation of its own.", "Bare: In HSE06's charge +2 every held start rebonded, so that the defect left the site at which it was made, or spread into the glass. A level to a charge that stayed includes that rearrangement, which needn't be undone when the carrier returns.", "Bare: In charge +2 the atoms ended in different forms in HSE06 and r²SCAN, so part of their difference is one of structure.", "Bare: At a level outside the gap of monoclinic HfO₂, one of the two charges would in time give its carrier to those bands. It stays at the defect here, since this thin cell's gap is wider or its own atoms hold it.", "With the passivant: In HSE06's charge +2 every held start rebonded, so that the defect left the site at which it was made, or spread into the glass. A level to a charge that stayed includes that rearrangement, which needn't be undone when the carrier returns.", "With the passivant: In r²SCAN charge +1 lies 1.39 eV lower, by its relaxation alone, once the defect has moved to a site nearby, which isn't counted here.", "With the passivant: In r²SCAN charge 0 lies 2.49 eV lower, by its relaxation alone, once the defect has moved to a site nearby, which isn't counted here.", "With the passivant: In HSE06's charge +2 the stack's own anions have bonded to each other (O106–O249), which takes two holes. A level that makes such a bond may be the stack's own, and the search reaches it beside only some defects."], "conventions": "Edges, levels and orbitals count from each functional's own valence edge of monoclinic HfO₂, where that layer comes nearest to the bare defect. A built-in field makes that edge vary with depth, which moves any energy that changes the charge. A binding energy is what it takes to remove the passivant, and a reaction energy is negative where passivation gives energy off. A solid element has its r²SCAN structure, a dense k-mesh, and no spin unless it's Cr, Mn, Fe, Co or Ni. A hybrid's energy for a metal is a doubtful zero, as the program often warned there of an unstable state, and its search lowered Co and Ni by 0.1 to 0.3 eV an atom. An energy at an edge or at mid-gap has the Fermi level there in monoclinic HfO₂, and each defect in its lowest held charge. Atoms keep their numbers in the clean stack, added ones follow those, and z runs across the layers. Each near atom is at its periodic image nearest the defect, so a bond may cross the cell's edge. An IAO charge is an atom's charge in our DFT code's intrinsic atomic orbitals.", "band_edges_eV": {"HSE06": {"monoclinic HfO₂": {"valence": 0.0, "conduction": 5.68}, "amorphous SiO₂": {"valence": -0.54, "conduction": 6.93}}, "HISS": {"monoclinic HfO₂": {"valence": 0.0, "conduction": 6.51}, "amorphous SiO₂": {"valence": -0.62, "conduction": 7.92}}, "TASK": {"monoclinic HfO₂": {"valence": 0.0, "conduction": 5.51}, "amorphous SiO₂": {"valence": -0.47, "conduction": 8.03}}, "r²SCAN": {"monoclinic HfO₂": {"valence": 0.0, "conduction": 4.58}, "amorphous SiO₂": {"valence": -0.45, "conduction": 5.92}}, "G₀W₀ from HSE06, in the bulk crystal, on HSE06's scale, with no like correction to the defect's levels": {"known_error": "G₀W₀'s edges aren't shown to be better than the hybrids'. It has no vertex terms or vibrations, its gap of Si is 1.41 eV, or 26% over the 1.12 measured at room temperature, and a start from r²SCAN made seven crystals' gaps 6 to 15% narrower.", "monoclinic HfO₂": {"valence": -0.84, "conduction": 5.76}}}, "reaction_energy_at_mid-gap_eV": {"exchanging atoms with hcp Mg and hcp Hf": {"HSE06": 5.64, "HISS": 6.19}}, "effect on the gap of monoclinic HfO₂": {"bare, it has a deep level in the gap, with a charge that has rebonded; with the passivant, it has a deep level in the gap, with a charge that has rebonded": ["HSE06", "HISS", "TASK", "r²SCAN"]}, "lowest_held_charges_as_the_Fermi_level_rises_through_that_gap": {"bare": {"HSE06": ["+2", "0", "−1", "−2"], "HISS": ["+2", "0", "−1", "−2"], "TASK": ["+2", "0", "−1"], "r²SCAN": ["+2", "0", "−1"]}, "passivated": {"HSE06": ["+2", "0", "−2"], "HISS": ["+2", "0", "−2"], "TASK": ["+2", "0", "−2"], "r²SCAN": ["+2", "0", "−2"]}}, "charge_transition_levels_eV": {"bare": {"+2/+1, which are never the lowest together in HSE06": {"HSE06": 6.41, "HISS": 7.07, "TASK": 6.78}, "+2/0": {"HSE06": 4.54, "HISS": 5.19, "TASK": 4.63, "r²SCAN": 3.39}, "+1/0, which are never the lowest together in HSE06": {"HSE06": 2.66, "HISS": 3.3, "TASK": 2.47, "r²SCAN": 1.97}, "0/−1": {"HSE06": 5.32, "HISS": 6.02, "TASK": 4.92, "r²SCAN": 4.47}, "−1/−2": {"HSE06": 5.57, "HISS": 6.29, "TASK": 5.62, "r²SCAN": 4.79}}, "passivated": {"+2/+1, which are never the lowest together in HSE06": {"HSE06": 3.15, "HISS": 3.58, "TASK": 2.5, "r²SCAN": 2.22}, "+2/0": {"HSE06": 1.97, "HISS": 2.49, "TASK": 1.53, "r²SCAN": 1.19}, "+1/0, which are never the lowest together in HSE06": {"HSE06": 0.8, "HISS": 1.39, "TASK": 0.56, "r²SCAN": 0.15}, "0/−1, which are never the lowest together in HSE06": {"HSE06": 4.24, "HISS": 4.83, "TASK": 3.88, "r²SCAN": 3.29}, "0/−2": {"HSE06": 4.02, "HISS": 4.7, "TASK": 3.65, "r²SCAN": 3.18}, "−1/−2, which are never the lowest together in HSE06": {"HSE06": 3.8, "HISS": 4.57, "TASK": 3.43, "r²SCAN": 3.07}}}, "agreement_of_the_functionals": {"all_give_the_reaction_with_the_elements_one_sign": true}, "bare_at_mid-gap_in_HSE06": [{"charge": "+2", "net_spin_moment_mu_B": 0, "atoms": [{"atom": "Si152", "bonds_angstrom": {"O145": 1.59, "O237": 1.622, "O265": 1.639, "O233": 1.662}, "bond_angles_degrees": [96.3, 103.7, 104.7, 109.6, 114.4, 124.2], "iao_charge": 1.78, "iao_charge_in_the_clean_stack": 1.76}, {"atom": "Hf46", "bonds_angstrom": {"O249": 1.921, "O145": 2.011, "O122": 2.026, "O149": 2.136, "O118": 2.19, "O106": 2.344}, "iao_charge": 1.57, "iao_charge_in_the_clean_stack": 1.56}, {"atom": "Hf41", "bonds_angstrom": {"O105": 2.038, "O130": 2.073, "O94": 2.085, "O138": 2.133, "O116": 2.18, "O233": 2.251, "O265": 2.477}, "iao_charge": 1.59, "iao_charge_in_the_clean_stack": 1.59}, {"atom": "Hf36", "bonds_angstrom": {"O88": 1.98, "O92": 2.051, "O73": 2.083, "O106": 2.09, "O122": 2.116, "O62": 2.199}, "iao_charge": 1.53, "iao_charge_in_the_clean_stack": 1.55}, {"atom": "O117", "bonds_angstrom": {"Hf45": 2.076, "Hf47": 2.084, "Hf31": 2.449}, "bond_angles_degrees": [99.1, 121.5, 125.5], "iao_charge": -0.84, "iao_charge_in_the_clean_stack": -0.84}, {"atom": "O145", "bonds_angstrom": {"Si152": 1.59, "Hf46": 2.011}, "bond_angles_degrees": [142.3], "iao_charge": -0.86, "iao_charge_in_the_clean_stack": -0.86}, {"atom": "Hf42", "bonds_angstrom": {"O241": 1.92, "O122": 1.976, "O92": 2.052, "O244": 2.078, "O114": 2.144, "O109": 2.317}, "iao_charge": 1.52, "iao_charge_in_the_clean_stack": 1.53}, {"atom": "O233", "bonds_angstrom": {"Si152": 1.662, "Hf48": 2.119, "Hf41": 2.251}, "bond_angles_degrees": [102.4, 105.5, 143.0], "iao_charge": -0.87, "iao_charge_in_the_clean_stack": -0.86}], "distances_across_the_defect_angstrom": {"Si152–Hf41": 3.07, "Si152–Hf46": 3.41, "Hf46–Hf41": 4.19}, "new_bonds_angstrom": {"Hf41–O138": 2.13, "Hf41–O233": 2.25, "Hf46–O145": 2.01, "Hf48–O244": 2.27, "Si152–O265": 1.64}, "broken_bonds_angstrom": {"Hf36–O117": 2.85, "Hf41–O145": 3.65, "Hf42–O233": 4.14, "Hf45–O138": 4.01, "Hf47–O265": 4.68, "Hf48–O145": 3.96, "Hf49–O244": 3.57}, "largest_move_of_a_host_atom_angstrom": {"within 5 Å": 3.01, "beyond": 0.58}, "included_correction_for_periodic_images_eV": 0.21}], "passivated_in_HSE06": [{"charge": "+2", "net_spin_moment_mu_B": 0, "atoms": [{"atom": "Mg268", "bonds_angstrom": {"O233": 2.017, "O249": 2.051, "O122": 2.058, "O149": 2.111, "O118": 2.115}, "iao_charge": 1.65}, {"atom": "Si152", "bonds_angstrom": {"O233": 1.634, "O145": 1.648, "O237": 1.665, "O232": 1.674}, "bond_angles_degrees": [87.5, 92.8, 106.4, 116.3, 125.7, 128.9], "iao_charge": 1.75, "iao_charge_in_the_clean_stack": 1.76}, {"atom": "Hf41", "bonds_angstrom": {"O265": 2.023, "O130": 2.103, "O94": 2.117, "O105": 2.151, "O116": 2.152, "O145": 2.281, "O233": 2.37}, "iao_charge": 1.6, "iao_charge_in_the_clean_stack": 1.59}, {"atom": "Hf42", "bonds_angstrom": {"O241": 1.926, "O122": 1.957, "O92": 2.046, "O244": 2.08, "O114": 2.203, "O109": 2.362}, "iao_charge": 1.5, "iao_charge_in_the_clean_stack": 1.53}, {"atom": "O233", "bonds_angstrom": {"Si152": 1.634, "Mg268": 2.017, "Hf41": 2.37}, "bond_angles_degrees": [98.0, 103.6, 142.4], "iao_charge": -1.03, "iao_charge_in_the_clean_stack": -0.86}, {"atom": "Hf48", "bonds_angstrom": {"O121": 2.026, "O145": 2.051, "O116": 2.093, "O253": 2.105, "O109": 2.146, "O248": 2.245, "O244": 2.247}, "iao_charge": 1.57, "iao_charge_in_the_clean_stack": 1.55}, {"atom": "Hf49", "bonds_angstrom": {"O124": 1.894, "O114": 2.024, "O141": 2.045, "O191": 2.102, "O108": 2.23}, "iao_charge": 1.61, "iao_charge_in_the_clean_stack": 1.58}, {"atom": "O244", "bonds_angstrom": {"Si189": 1.63, "Hf42": 2.08, "Hf48": 2.247}, "bond_angles_degrees": [96.7, 108.0, 143.1], "iao_charge": -0.84, "iao_charge_in_the_clean_stack": -0.87}], "distances_across_the_defect_angstrom": {"Si152–Hf41": 3.06}, "new_bonds_angstrom": {"Hf41–O233": 2.37, "Hf48–O244": 2.25, "O106–O249": 1.44, "O118–Mg268": 2.12, "O122–Mg268": 2.06, "O133–Si171": 1.91, "O149–Mg268": 2.11, "Si152–O232": 1.67, "Si189–O191": 1.65, "O233–Mg268": 2.02, "O249–Mg268": 2.05}, "broken_bonds_angstrom": {"Hf42–O233": 4.25, "Hf48–O233": 3.89, "Hf49–O244": 3.56, "Si189–O232": 3.06}, "largest_move_of_a_host_atom_angstrom": {"within 5 Å": 2.7, "beyond": 0.78}, "included_correction_for_periodic_images_eV": 0.18}, {"charge": "+1", "net_spin_moment_mu_B": 1, "atoms": [{"atom": "Mg268", "bonds_angstrom": {"O122": 1.912, "O149": 2.004, "O249": 2.018, "O118": 2.044, "O106": 2.154}, "iao_charge": 1.65}, {"atom": "Si152", "bonds_angstrom": {"O233": 1.555, "O145": 1.64, "O237": 1.667, "O232": 1.81}, "bond_angles_degrees": [81.9, 107.5, 108.1, 110.6, 111.9, 132.2], "iao_charge": 1.73, "iao_charge_in_the_clean_stack": 1.76}, {"atom": "Hf41", "bonds_angstrom": {"O265": 1.987, "O105": 2.022, "O130": 2.058, "O94": 2.088, "O116": 2.101, "O145": 2.412}, "iao_charge": 1.59, "iao_charge_in_the_clean_stack": 1.59}, {"atom": "O249", "bonds_angstrom": {"Mg268": 2.018, "Hf45": 2.078}, "bond_angles_degrees": [107.2], "iao_charge": -0.58, "iao_charge_in_the_clean_stack": -0.71}, {"atom": "Hf48", "bonds_angstrom": {"O121": 1.978, "O116": 2.078, "O109": 2.118, "O253": 2.126, "O145": 2.148, "O248": 2.271, "O244": 2.302}, "iao_charge": 1.57, "iao_charge_in_the_clean_stack": 1.55}, {"atom": "O233", "bonds_angstrom": {"Si152": 1.555, "Hf42": 2.327}, "bond_angles_degrees": [121.6], "iao_charge": -0.93, "iao_charge_in_the_clean_stack": -0.86}, {"atom": "Hf49", "bonds_angstrom": {"O124": 1.93, "O191": 1.953, "O114": 2.016, "O141": 2.102, "O108": 2.342}, "iao_charge": 1.58, "iao_charge_in_the_clean_stack": 1.58}, {"atom": "O244", "bonds_angstrom": {"Si189": 1.599, "Hf42": 2.109, "Hf48": 2.302}, "bond_angles_degrees": [97.3, 104.2, 153.4], "iao_charge": -0.86, "iao_charge_in_the_clean_stack": -0.87}], "distances_across_the_defect_angstrom": {"Si152–Hf41": 3.8}, "new_bonds_angstrom": {"Hf48–O244": 2.3, "O106–Mg268": 2.15, "O118–Mg268": 2.04, "O122–Mg268": 1.91, "O133–Si171": 1.87, "O149–Mg268": 2.0, "Si152–O232": 1.81, "O249–Mg268": 2.02}, "broken_bonds_angstrom": {"Hf48–O233": 3.78, "Hf49–O244": 3.31}, "largest_move_of_a_host_atom_angstrom": {"within 5 Å": 1.58, "beyond": 0.52}, "hirshfeld_spins": {"O249": 0.82}, "hyperfine_couplings_MHz": [{"atom": "O249", "isotope": "O-17", "isotropic": -38.7, "principal_values": [-300.7, 91.6, 92.8]}, {"atom": "O146", "isotope": "O-17", "isotropic": -36.6, "principal_values": [-63.2, -23.4, -23.1]}, {"atom": "Hf45", "isotope": "Hf-177", "isotropic": -20.7, "principal_values": [-23.1, -21.3, -17.5]}, {"atom": "O122", "isotope": "O-17", "isotropic": -4.5, "principal_values": [-14.5, 0.5, 0.5]}], "localised_orbitals": [{"eV": 2.64, "spin": "down", "filling": 0.0, "share_on_the_near_atoms": 0.85, "largest_shares": {"O249": 0.73}}], "included_correction_for_periodic_images_eV": 0.07}, {"charge": "0", "net_spin_moment_mu_B": 0, "atoms": [{"atom": "Mg268", "bonds_angstrom": {"O122": 1.907, "O249": 1.965, "O149": 2.02, "O118": 2.053, "O106": 2.118}, "iao_charge": 1.67}, {"atom": "Si152", "bonds_angstrom": {"O233": 1.577, "O237": 1.68, "O145": 1.681, "O232": 1.695}, "bond_angles_degrees": [86.0, 104.2, 110.2, 112.4, 113.1, 130.2], "iao_charge": 1.73, "iao_charge_in_the_clean_stack": 1.76}, {"atom": "Hf41", "bonds_angstrom": {"O265": 1.991, "O105": 2.057, "O130": 2.066, "O94": 2.1, "O116": 2.101, "O145": 2.324}, "iao_charge": 1.61, "iao_charge_in_the_clean_stack": 1.59}, {"atom": "Hf48", "bonds_angstrom": {"O121": 2.007, "O116": 2.098, "O253": 2.114, "O109": 2.132, "O145": 2.14, "O244": 2.205, "O248": 2.271}, "iao_charge": 1.57, "iao_charge_in_the_clean_stack": 1.55}, {"atom": "O233", "bonds_angstrom": {"Si152": 1.577, "Hf42": 2.187}, "bond_angles_degrees": [121.2], "iao_charge": -0.92, "iao_charge_in_the_clean_stack": -0.86}, {"atom": "Hf49", "bonds_angstrom": {"O124": 1.896, "O114": 2.015, "O141": 2.075, "O191": 2.095, "O108": 2.278, "O146": 2.815}, "iao_charge": 1.61, "iao_charge_in_the_clean_stack": 1.58}, {"atom": "O244", "bonds_angstrom": {"Si189": 1.628, "Hf42": 2.071, "Hf48": 2.205}, "bond_angles_degrees": [99.8, 108.0, 151.5], "iao_charge": -0.84, "iao_charge_in_the_clean_stack": -0.87}, {"atom": "Si189", "bonds_angstrom": {"O242": 1.6, "O248": 1.625, "O244": 1.628, "O191": 1.679}, "bond_angles_degrees": [95.7, 99.3, 102.5, 106.8, 123.9, 125.4], "iao_charge": 1.75, "iao_charge_in_the_clean_stack": 1.8}], "distances_across_the_defect_angstrom": {"Si152–Hf41": 3.81}, "new_bonds_angstrom": {"Hf48–O244": 2.21, "Hf49–O146": 2.82, "O106–Mg268": 2.12, "O118–Mg268": 2.05, "O122–Mg268": 1.91, "O133–Si171": 1.87, "O149–Mg268": 2.02, "Si152–O232": 1.69, "Si161–O249": 1.81, "Si189–O191": 1.68, "O249–Mg268": 1.96}, "broken_bonds_angstrom": {"Hf48–O233": 3.74, "Hf49–O244": 3.39, "Si189–O232": 2.35}, "largest_move_of_a_host_atom_angstrom": {"within 5 Å": 1.57, "beyond": 0.77}, "included_correction_for_periodic_images_eV": 0.0, "near_atoms_angstrom": {"Mg268": [0.59, -0.93, -0.57], "O122": [-1.16, -1.25, -1.24], "O149": [2.08, -0.23, 0.61], "O233": [-1.82, -0.87, 1.23], "O118": [1.7, 0.26, -1.83], "O249": [1.05, -2.44, 0.6], "O145": [-2.39, 1.58, 0.71], "O94": [-0.68, 1.69, -2.34], "Si161": [2.0, -1.42, 1.77], "Si152": [-2.31, 0.45, 1.95], "Hf41": [-1.12, 2.93, -0.7], "O106": [0.99, -2.36, -2.07], "O130": [0.92, 3.08, -0.99], "Hf42": [-2.9, -1.71, -0.47], "Hf44": [3.47, 0.55, -0.72], "Hf36": [-0.93, -2.42, -2.89], "O237": [-1.77, 1.17, 3.37], "O109": [-3.64, 0.15, -1.93], "Hf35": [2.2, -1.21, -3.33], "Hf45": [1.2, -4.04, -0.51], "O116": [-2.99, 2.64, -1.61], "O265": [-1.02, 4.11, 0.9], "O244": [-4.33, -0.54, 0.48], "Hf48": [-4.23, 1.49, -0.37], "O146": [3.09, -2.8, 1.79], "O232": [-3.78, 0.23, 2.76], "O191": [4.66, -0.98, 0.41], "O124": [3.21, -3.44, -1.16], "O105": [-1.28, 4.62, -1.85], "Hf49": [4.86, -2.9, -0.39], "O121": [5.48, 1.02, -1.23], "Si189": [-5.63, -0.38, 1.44], "O114": [-5.21, -2.09, -1.6], "O248": [-5.7, 1.24, 1.35], "O253": [-5.15, 3.29, 0.25], "O242": [5.57, -1.2, 2.79], "O141": [5.15, -4.65, 0.69], "O108": [5.49, -4.53, -1.86]}}, {"charge": "−1", "net_spin_moment_mu_B": 1, "atoms": [{"atom": "Mg268", "bonds_angstrom": {"O249": 1.936, "O122": 1.943, "O149": 2.01, "O118": 2.021, "O106": 2.098}, "iao_charge": 1.65}, {"atom": "Si152", "bonds_angstrom": {"O145": 1.635, "O237": 1.637, "O233": 1.666}, "bond_angles_degrees": [91.6, 111.1, 115.1], "iao_charge": 1.35, "iao_charge_in_the_clean_stack": 1.76}, {"atom": "Hf41", "bonds_angstrom": {"O265": 2.015, "O130": 2.023, "O105": 2.035, "O145": 2.06, "O94": 2.096, "O116": 2.188}, "iao_charge": 1.56, "iao_charge_in_the_clean_stack": 1.59}], "distances_across_the_defect_angstrom": {"Si152–Hf41": 3.51}, "new_bonds_angstrom": {"O106–Mg268": 2.1, "O118–Mg268": 2.02, "O122–Mg268": 1.94, "O149–Mg268": 2.01, "Si161–O249": 1.78, "O249–Mg268": 1.94}, "largest_move_of_a_host_atom_angstrom": {"within 5 Å": 0.78, "beyond": 0.4}, "hirshfeld_spins": {"Si152": 0.63}, "hyperfine_couplings_MHz": [{"atom": "Si152", "isotope": "Si-29", "isotropic": -1166.2, "principal_values": [-1284.5, -1107.3, -1106.9]}, {"atom": "O237", "isotope": "O-17", "isotropic": -81.7, "principal_values": [-99.9, -73.2, -72.0]}, {"atom": "O145", "isotope": "O-17", "isotropic": -50.2, "principal_values": [-76.7, -37.5, -36.5]}, {"atom": "O233", "isotope": "O-17", "isotropic": -47.9, "principal_values": [-67.6, -38.5, -37.7]}], "localised_orbitals": [{"eV": 1.94, "spin": "up", "filling": 1.0, "share_on_the_near_atoms": 0.93, "largest_shares": {"Si152": 0.55, "O145": 0.1}}, {"eV": 5.08, "spin": "down", "filling": 0.0, "share_on_the_near_atoms": 0.88, "largest_shares": {"Si152": 0.52, "O145": 0.09}}], "included_correction_for_periodic_images_eV": 0.09}, {"charge": "−2", "net_spin_moment_mu_B": 0, "atoms": [{"atom": "Mg268", "bonds_angstrom": {"O122": 1.963, "O249": 1.988, "O149": 2.037, "O118": 2.077}, "bond_angles_degrees": [74.1, 78.3, 93.1, 113.5, 115.4, 164.5], "iao_charge": 1.59}, {"atom": "Si152", "bonds_angstrom": {"O237": 1.69, "O145": 1.696, "O233": 1.739}, "bond_angles_degrees": [88.3, 102.9, 107.4], "iao_charge": 0.89, "iao_charge_in_the_clean_stack": 1.76}, {"atom": "Hf41", "bonds_angstrom": {"O265": 2.011, "O105": 2.066, "O130": 2.072, "O145": 2.1, "O94": 2.118, "O116": 2.195}, "iao_charge": 1.5, "iao_charge_in_the_clean_stack": 1.59}], "distances_across_the_defect_angstrom": {"Si152–Hf41": 3.06}, "new_bonds_angstrom": {"O118–Mg268": 2.08, "O122–Mg268": 1.96, "O149–Mg268": 2.04, "Si161–O249": 1.78, "O249–Mg268": 1.99}, "largest_move_of_a_host_atom_angstrom": {"within 5 Å": 0.6, "beyond": 0.34}, "localised_orbitals": [{"eV": 2.56, "spin": "both", "filling": 1.0, "share_on_the_near_atoms": 0.93, "largest_shares": {"Si152": 0.49, "O145": 0.1, "Mg268": 0.09}}], "included_correction_for_periodic_images_eV": 0.31}], "higher_forms_with_the_passivant": {"charge +2": {"r²SCAN": [{"eV_higher": 0.58, "net_spin_moment_mu_B": 0, "new_bonds_angstrom": {"Hf41–O233": 2.71, "Hf48–O244": 2.28, "O106–O249": 1.47, "O118–Mg268": 2.11, "O122–Mg268": 2.04, "O133–Si171": 1.87, "O149–Mg268": 2.05, "Si152–O232": 1.91, "O233–Mg268": 2.03, "O249–Mg268": 2.06}, "broken_bonds_angstrom": {"Hf42–O233": 4.09, "Hf48–O233": 3.89, "Hf49–O244": 3.64}}, {"eV_higher": 0.91, "net_spin_moment_mu_B": 0, "new_bonds_angstrom": {"Hf45–O146": 2.74, "O94–Mg268": 2.24, "O118–Mg268": 1.95, "O122–O249": 1.49, "O122–Mg268": 2.02, "O145–Mg268": 2.28, "O149–Mg268": 2.0, "Si152–O211": 1.86}, "broken_bonds_angstrom": {"Hf43–O141": 2.98, "Hf48–O145": 3.51}}]}, "charge +1": {"r²SCAN": [{"eV_higher": 0.94, "net_spin_moment_mu_B": 1, "new_bonds_angstrom": {"O106–Mg268": 2.11, "O118–Mg268": 1.99, "O122–Mg268": 1.92, "O133–Si171": 1.95, "O149–Mg268": 2.02, "Si152–O232": 1.8, "Si161–O249": 1.85, "O249–Mg268": 2.0}}]}, "charge 0": {"r²SCAN": [{"eV_higher": 0.38, "net_spin_moment_mu_B": 0, "new_bonds_angstrom": {"Hf48–O244": 2.27, "O106–Mg268": 2.13, "O118–Mg268": 2.05, "O122–Mg268": 1.91, "O133–Si171": 1.85, "O149–Mg268": 2.0, "Si152–O232": 1.83, "Si161–O249": 1.82, "O249–Mg268": 1.97}, "broken_bonds_angstrom": {"Hf48–O233": 3.81, "Hf49–O244": 3.3}}, {"eV_higher": 1.23, "net_spin_moment_mu_B": 0, "new_bonds_angstrom": {"O106–Mg268": 2.09, "O118–Mg268": 2.02, "O122–Mg268": 1.93, "O133–Si171": 1.96, "O149–Mg268": 2.01, "Si152–O232": 1.8, "Si161–O249": 1.79, "O249–Mg268": 1.96}}]}, "charge −2": {"r²SCAN": [{"eV_higher": 0.62, "net_spin_moment_mu_B": 0, "new_bonds_angstrom": {"O106–Mg268": 2.11, "O118–Mg268": 2.04, "O122–Mg268": 1.96, "O149–Mg268": 2.01, "Si161–O249": 1.8, "Si189–O233": 1.81, "O249–Mg268": 1.95}, "broken_bonds_angstrom": {"Si152–O233": 3.23}}, {"eV_higher": 1.07, "net_spin_moment_mu_B": 0, "new_bonds_angstrom": {"O106–Mg268": 2.12, "O118–Mg268": 2.03, "O122–Mg268": 1.95, "O149–Mg268": 2.01, "Si161–O249": 1.8, "Si189–O233": 1.81, "O249–Mg268": 1.94}, "broken_bonds_angstrom": {"Si152–O233": 3.59}}]}}, "charges_tried_and_not_held_with_the_passivant": {"r²SCAN": {"+4": "the charge or a change of bonds went elsewhere in the stack", "+3": "a hole lay in the stack's own filled states, wholly or in part", "−3": "an electron lay in the stack's own empty states, wholly or in part", "−4": "an electron lay in the stack's own empty states, wholly or in part"}}, "run_times": ["r²SCAN relaxation in our DFT code, 16 runs (266 to 267 atoms): 122 to 1,056 s each on 16 vCPUs (AMD EPYC, Intel Xeon).", "search of the defect's forms with the learned potential PET-MAD, 4 runs (266 atoms): 340 to 848 s each on 16 vCPUs (AMD EPYC, Intel Xeon).", "r²SCAN single point with a search for lower states in our DFT code, 6 runs (266 to 267 atoms): 174 to 1,080 s each on 32 vCPUs (AMD EPYC, Intel Xeon).", "r²SCAN rough single points on the proposed forms in our DFT code, 4 runs (266 atoms): 158 to 293 s each on 16 vCPUs (AMD EPYC, AMD EPYC 9755).", "relaxations with a learned potential, and not DFT, 20 runs (266 atoms): 7 to 18 s each on one shared H100.", "HSE06 relaxation in our DFT code (267 atoms): 445 s on 32 vCPUs (AMD EPYC).", "HSE06 single point with a search for lower states in our DFT code, 5 runs (266 to 267 atoms): 61 to 228 s each on one H200.", "HSE06 relaxation in our DFT code, 3 runs (266 atoms): 27 to 49 s each on one H200.", "HSE06 relaxation in our DFT code, 8 runs (266 atoms): 25 to 65 s each on one H100.", "HSE06 single point with a search for lower states in our DFT code, 6 runs (266 atoms): 58 to 85 s each on one H100.", "HISS single point with a search for lower states in our DFT code, 4 runs (266 to 267 atoms): 80 to 98 s each on one H200.", "HISS single point with a search for lower states in our DFT code, 7 runs (266 atoms): 69 to 273 s each on one H100.", "TASK single point with a search for lower states in our DFT code, 5 runs (266 atoms): 306 to 1,218 s each on 32 vCPUs (AMD EPYC).", "TASK single point with a search for lower states in our DFT code (267 atoms): 20 s on one H200.", "r²SCAN relaxation in our DFT code, 36 runs (266 to 267 atoms): 14 to 80 s each on one H100.", "r²SCAN single point with a search for lower states in our DFT code, 6 runs (266 atoms): 19 to 29 s each on one H100.", "TASK single point with a search for lower states in our DFT code, 5 runs (266 atoms): 19 to 35 s each on one H100."]}